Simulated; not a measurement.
{"formula": "VW2Ru9", "space_group": "P4/mmm", "property": "Mössbauer parameters", "of": {"nucleus": "99Ru"}, "method": {"name": "r²SCAN", "program": "dft", "known_error": "In our tests its isomer shifts missed 11 measured ones by 0.06 mm/s on average, of a range of 1.9."}, "notes": ["The parameters are for atoms at rest. Velocities are for the γ ray of 89.4 keV. The coupling is eQVzz, for the excited level's tabulated quadrupole moment Q of +231 mb (Stone, IAEA, INDC(NDS)-0833, 2021). A site's number counts its element's sites in the structure's order.", "The isomer shift is against Ru metal, from the density at the nucleus by a straight line that is fitted to the measured shifts of 11 sites. Four of those are complex ions, which we calculated in salts of our own choice. We haven't compared this nucleus's calculated couplings with measured ones.", "Spin–orbit coupling is left out, which can move the gradients at and beside W. In our tests it moved some heavy elements' by next to nothing, and Bi's in Bi₂Se₃ by over half."], "structure": {"cell": {"a": 3.817, "c": 11.426}, "sites": [["V", "1a", 0, 0, 0], ["W", "2g", 0, 0, 0.3306], ["Ru", "1c", 0.5, 0.5, 0], ["Ru", "2e", 0, 0.5, 0.5], ["Ru", "2h", 0.5, 0.5, 0.332], ["Ru", "4i", 0, 0.5, 0.1635]], "relaxed_in": "r²SCAN", "starting_structure": "a calculated one from the Alexandria database"}, "values": {"sites": {"Ru1": {"isomer_shift_mm_per_s": 0.1, "quadrupole_coupling_mm_per_s": 0.16, "Vzz_1e21_V_per_m2": 2.02, "asymmetry": 0, "Vzz_axis": "along c"}, "Ru2": {"isomer_shift_mm_per_s": 0.04, "quadrupole_coupling_mm_per_s": 0.06, "Vzz_1e21_V_per_m2": 0.8, "asymmetry": 0.8, "Vzz_axis": "at right angles to c"}, "Ru3": {"isomer_shift_mm_per_s": 0.05, "quadrupole_coupling_mm_per_s": -0.03, "Vzz_1e21_V_per_m2": -0.34, "asymmetry": 0, "Vzz_axis": "along c"}, "Ru4": {"isomer_shift_mm_per_s": 0.07, "quadrupole_coupling_mm_per_s": -0.01}}, "mean_isomer_shift_mm_per_s": 0.06}, "ground_state": {"method": "r²SCAN", "program": "dft", "energy_above_hull_meV_per_atom": 66, "magnetic_order": "none"}, "notes_on_the_results": {"notes": ["At Ru4, a coarser mesh of k-points changes the quadrupole coupling by 0.01 mm/s.", "So its gradient, in 10²¹ V/m², isn't given as a value: Vzz = −0.167 at right angles to c and η = 0.26.", "By Löwdin's projections, Ru1's d orbitals hold 7.24 electrons, and dxy + dx²−y² − (dxz + dyz)/2 − dz² is +0.14, with z along the axis of Vzz; Ru2's d orbitals hold 7.24 electrons, and dxy + dx²−y² − (dxz + dyz)/2 − dz² is +0.06, with z along the axis of Vzz; Ru3's d orbitals hold 7.24 electrons, and dxy + dx²−y² − (dxz + dyz)/2 − dz² is +0.04, with z along the axis of Vzz. These counts move charge from anions to cations, so they compare only between sites with like neighbours, and to about 0.03 electron. A positive imbalance makes Vzz more positive, but uneven p orbitals, which aren't counted, often outweigh it."]}, "run_times": {"this_property": ["r²SCAN single point with electric field gradients (12 atoms, 1,152 k-points): 23 s on 16 vCPUs (Intel Xeon).", "r²SCAN single point with electric field gradients (12 atoms, 486 k-points): 50 s on 4 vCPUs (Intel Xeon).", "r²SCAN single point (12 atoms, 486 k-points): 70 s on 4 vCPUs (Intel Xeon).", "Together these used 14 vCPU-minutes."]}}